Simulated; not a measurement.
{"formula": "FeSn2Te2F2", "space_group": "P-4m2", "property": "magnetic ground state among collinear orders", "method": {"name": "r²SCAN", "program": "dft", "known_error": "On insulators without a U in our tests, it told rightly whether a magnet has a net moment or is an antiferromagnet in 124 of 135, missed measured ordered moments by 0.4 μB on average, and gave an order to 9 of 22 that really have none. Its competing phases and elements may have used any of our builds. Put on one zero, their energies agreed within 0.13 meV per atom in nine of ten, but about one magnetic run in fifty ended in another state."}, "notes": ["The moments are spins alone, and a site's is that within a sphere whose radius is about 0.4 of its atom's shortest bond.", "The ground state leaves out spin–orbit coupling, which may narrow or close its gap."], "caution": "Some of these results are doubtful; see the notes after them.", "structure": {"cell": {"a": 4.154, "c": 9.241}, "sites": [["Fe", "1a", 0, 0, 0], ["Sn", "2g", 0, 0.5, 0.346], ["Te", "2g", 0, 0.5, 0.8274], ["F", "1c", 0.5, 0.5, 0.5], ["F", "1d", 0, 0, 0.5]], "relaxed_in": "r²SCAN", "starting_structure": "a calculated one from the Open Quantum Materials Database"}, "values": {"magnetic_order": "antiferromagnetic", "kind_of_order_is_decided_in_this_method": true, "net_moment_μB_per_formula_unit": 0.0, "site_moments_μB": {"Fe": [3.21, -3.21]}, "list_of_orders": [{"order": "the ground state's order (spins opposed in all of the Fe–Fe pairs at 4.16 Å and all at 9.30 Å)", "energy_meV_per_magnetic_atom": -115}, {"order": "spins opposed in all of the Fe–Fe pairs at 4.16 Å and none at 9.30 Å", "energy_meV_per_magnetic_atom": -115}, {"order": "spins opposed in half of the Fe–Fe pairs at 4.16 Å and none at 9.30 Å", "energy_meV_per_magnetic_atom": -83}, {"order": "spins opposed in half of the Fe–Fe pairs at 4.16 Å and all at 9.30 Å", "energy_meV_per_magnetic_atom": -83}, {"order": "parallel spins", "energy_meV_per_magnetic_atom": 0}]}, "ground_state": {"method": "r²SCAN", "program": "dft", "energy_above_hull_meV_per_atom": 217}, "notes_on_the_results": {"notes": ["By their coarse meshes of k-points, the list's energies can be several meV off.", "Spins are opposed in all of the Fe–Fe pairs at 4.15 Å and in none at 5.88 Å. The spins form alternating (111) layers, 2.8 Å apart.", "This is the lowest state found from seven collinear starts. The list's distances and energies, per Fe, are from rougher runs with fewer k-points, on the structure relaxed from parallel spins. With the two compared states relaxed and with the full k-points, this state lies 103 meV per Fe below parallel spins. The list leaves out further states, from −0.6 up.", "Its bands and formation energy have no values with spin–orbit coupling, since the further runs for that didn't find the crystal's gap again, even without the coupling.", "The sizes of their spin moments in μB with the coupling, and in brackets without it, are: Fe 3.19 (3.19).", "Without a U, the gap in r²SCAN of a compound with moments on an open d shell can be several times too narrow."]}}